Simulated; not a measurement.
{"formula": "C17H19MnO2", "space_group": "P-1", "property": "Bader charges", "method": {"name": "r²SCAN+rVV10, with Bader's analysis of the density", "program": "our DFT code", "known_error": "In our tests on over 100 crystals, our DFT code's and VASP's mean charges of an element differed by 0.01 e in the median, and by about 0.3 e at most, in perchlorates, where our DFT code's match a calculation with all the electrons."}, "notes": ["Sites are numbered by element in the order of the structure's list, and are given only where an element's atoms differ by 0.05 e or more.", "A Bader charge is not an oxidation state: in a salt it's usually smaller, and in an alloy it also counts how the atoms share the space.", "Our own script averages the atoms' charges, and gives any maximum of the density on a bond between two like atoms of a non-metal or metalloid to those atoms.", "The remaining notes are on the crystal's structure and ground state.", "In a crystal of molecules, the gap in r²SCAN+rVV10 was typically 35 to 45% narrower than by G₀W₀ in our tests."], "values": {"mean_charges_e": {"Mn": 1.05, "H": 0.02, "C": 0.06, "O": -1.23}, "charges_of_unlike_sites_e": {"H1": 0.0, "H2": 0.0, "H3": 0.08, "H4": 0.0, "H5": 0.09, "H6": 0.02, "H7": 0.0, "H8": 0.08, "H9": -0.01, "H10": 0.01, "H11": 0.0, "H12": 0.12, "H13": 0.01, "H14": -0.02, "H15": 0.01, "H16": -0.02, "H17": 0.0, "H18": 0.1, "H19": 0.01, "C1": 0.88, "C2": -0.14, "C3": -0.15, "C4": 0.0, "C5": 0.03, "C6": 0.9, "C7": -0.25, "C8": -0.15, "C9": 0.0, "C10": -0.15, "C11": 0.05, "C12": -0.15, "C13": 0.01, "C14": 0.0, "C15": 0.03, "C16": 0.0, "C17": 0.05}, "mean_basin_volumes_Å3": {"Mn": 9.4, "H": 6.6, "C": 9.1, "O": 19.7}}, "structure": {"cell": {"a": 6.644, "b": 9.38, "c": 12.054, "alpha": 104.13, "beta": 102.88, "gamma": 104.85}, "sites": [["Mn", "2i", 0.1014, 0.1086, 0.2874], ["H", "2i", -0.0122, 0.3098, 0.054], ["H", "2i", 0.0191, 0.614, 0.7354], ["H", "2i", 0.0395, 0.2007, 0.8814], ["H", "2i", 0.027, 0.5105, 0.1102], ["H", "2i", 0.0996, 0.176, 0.665], ["H", "2i", 0.2081, 0.6601, 0.3254], ["H", "2i", 0.2302, 0.4832, 0.6911], ["H", "2i", 0.2654, 0.0307, 0.5018], ["H", "2i", 0.2963, 0.4636, 0.0004], ["H", "2i", 0.314, 0.5731, 0.4279], ["H", "2i", 0.3207, 0.2202, 0.0449], ["H", "2i", 0.3637, 0.9864, 0.1513], ["H", "2i", 0.3581, 0.5103, 0.5815], ["H", "2i", 0.3701, 0.351, 0.8377], ["H", "2i", 0.4009, 0.7095, 0.1681], ["H", "2i", 0.3862, 0.2712, 0.6266], ["H", "2i", 0.417, 0.6408, 0.9089], ["H", "2i", 0.4478, 0.8672, 0.6094], ["H", "2i", 0.4592, 0.7555, 0.7513], ["C", "2i", 0.0062, 0.2121, 0.3946], ["C", "2i", 0.0456, 0.885, 0.3181], ["C", "2i", 0.0783, 0.8721, 0.2042], ["C", "2i", 0.1025, 0.4207, 0.1181], ["C", "2i", 0.1386, 0.413, 0.2473], ["C", "2i", 0.1355, 0.9138, 0.8239], ["C", "2i", 0.2402, 0.2889, 0.2601], ["C", "2i", 0.2385, 0.9948, 0.406], ["C", "2i", 0.289, 0.574, 0.3354], ["C", "2i", 0.2923, 0.9713, 0.2216], ["C", "2i", 0.3218, 0.4599, 0.0925], ["C", "2i", 0.3913, 0.0474, 0.3469], ["C", "2i", 0.3889, 0.5087, 0.6741], ["C", "2i", 0.4243, 0.3349, 0.1082], ["C", "2i", 0.46, 0.3298, 0.2383], ["C", "2i", 0.4725, 0.6195, 0.1805], ["C", "2i", 0.5074, 0.6151, 0.3095], ["O", "2i", 0.0614, 0.7203, 0.5365], ["O", "2i", 0.2907, 0.9274, 0.8982]], "relaxed_in": "r²SCAN+rVV10", "starting_structure": "a measured one from the Crystallography Open Database"}, "ground_state": {"method": "r²SCAN+rVV10", "program": "our DFT code", "energy_above_hull_meV_per_atom": 194, "magnetic_order": "none"}, "run_times": {"this_property": ["Our DFT code, r²SCAN+rVV10 single point with Bader charges (78 atoms, 72 k-points): 76 s on 16 vCPUs (Intel Xeon)."]}}